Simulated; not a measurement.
{"formula": "AlOF", "space_group": "Pmmn", "property": "effective masses", "method": {"name": "r²SCAN+rVV10 without spin–orbit coupling or phonons, as the bare bands' conductivity masses, averaged over each edge's carriers at 300 K", "program": "The DFT code and BoltzTraP2 26.3.1", "known_error": "In our tests against HSE06 with spin–orbit coupling, r²SCAN's mean masses were 8% off for the electrons of 12 semiconductors and 13% off for the holes of nine, which were mostly too light."}, "notes": ["The layers lie in the ab plane.", "A carrier's mass is the harmonic mean over directions.", "The distance to the next band is the least at one k-point, among the states within 0.1 eV of the edge.", "Values are capped at 50 mₑ. A heavier mass is only rough, and the interpolation's noise can make it far too light.", "Coordinates of k are in the reciprocal axes of the conventional cell.", "The remaining notes are on the crystal's structure and ground state.", "The gap in r²SCAN+rVV10 is typically 20 to 30% too narrow, by our tests."], "caution": "The crystal's structure or ground state is in some doubt; see the notes after the results.", "structure": {"origin_choice": 2, "cell": {"a": 2.84, "b": 3.638, "c": 5.653}, "sites": [["Al", "2a", 0.25, 0.25, 0.1479], ["O", "2b", 0.25, 0.75, 0.0878], ["F", "2b", 0.25, 0.75, 0.6483]], "relaxed_in": "r²SCAN+rVV10", "starting_structure": "a calculated one from the Alexandria database"}, "values": {"electron_mass_mₑ": 0.49, "electron_masses_by_direction_mₑ": {"along a": 0.45, "along c": 0.49, "along b": 0.52}, "electron_mass_within_layers_mₑ": 0.48, "electron_density_of_states_mass_mₑ": 0.48, "effective_density_of_conduction_states_at_300_K_per_cm3": 8.4e+18, "conduction_bottom_at": "Γ", "distance_to_the_next_conduction_band_eV": 3.52, "hole_mass_mₑ": 1.3, "hole_masses_by_direction_mₑ": {"along a": 0.6, "along b": 1.5, "along c": "over 50"}, "hole_mass_within_layers_mₑ": 0.85, "hole_density_of_states_mass_mₑ": 3.5, "effective_density_of_valence_states_at_300_K_per_cm3": 1.6e+20, "valence_top_at": "zone-boundary point k = (0, 0, 0.5)", "distance_to_the_next_valence_band_eV": 1.12}, "ground_state": {"method": "r²SCAN+rVV10", "program": "dft", "energy_above_hull_meV_per_atom": 73, "magnetic_order": "none"}, "notes_on_the_results": {"notes": ["The valence band comes within 0.02 eV of its top at Γ too.", "Holes, whose edge lies at the zone-boundary point k = (0, 0, 0.5): 0.60 mₑ along a, 1.49 along b and 2100 along c, with a harmonic mean of 1.28. Within the layers the mass runs from 0.60 mₑ along a to 1.49 along b, with a harmonic mean of 0.85. Their band comes within 0.02 eV of that edge at Γ, where the gap counts as direct. Their density-of-states mass, with all bands and valleys, is 3.50 mₑ. At the edge's own wavevector, the next band lies 1.24 eV lower. Among the states within 0.1 eV of the edge, that vertical distance falls to about 1.12 eV.", "The remaining notes are on the crystal's structure and ground state.", "Another structure of this formula, one from the Materials Project in space group Pnma, lies 30 meV per atom below the crystal."]}, "run_times": {"this_property": ["r²SCAN+rVV10 single point with band energies, 5 runs (6 atoms, 144 k-points): from 6 s (bands at 150 k-points) to 8 s (bands at 320 k-points) on 4 vCPUs, summing to 36 s.", "BoltzTraP2, band interpolation and Boltzmann transport (6 atoms, 2 bands, 516 irreducible k-points): 9 s on 4 vCPUs (AMD EPYC).", "Together these used 3.0 vCPU-minutes."]}}